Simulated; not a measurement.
{"formula": "BaSr3O4", "space_group": "Cmmm", "property": "point defect", "of": {"defect": "La on Sr's site", "site": ["Sr", "2b", 0.5, 0, 0]}, "method": {"name": "r²SCAN supercell at one k-point, searched from several starting structures in PBEsol, corrected for its size, and set against HSE06's band edges", "program": "VASP 6.6.1, with our DFT code for the band edges and the permittivity, and pydefect 0.10.1 for the correction"}, "notes": ["The remaining notes are on the crystal's structure and ground state.", "The gap in r²SCAN is typically 20 to 30% too narrow, by our tests."], "caution": "Some of these results are doubtful; see the notes after them.", "structure": {"cell": {"a": 7.45, "b": 10.521, "c": 3.715}, "sites": [["Ba", "2a", 0, 0, 0], ["Sr", "2b", 0.5, 0, 0], ["Sr", "4f", 0.25, 0.25, 0.5], ["O", "4h", 0.261, 0, 0.5], ["O", "4i", 0, 0.255, 0]], "relaxed_in": "r²SCAN", "starting_structure": "a calculated one from the Alexandria database"}, "values": {"host_band_gap_eV": 4.17, "stable_charges": [1, 0], "transition_levels": [{"charges": "+1/0", "above_valence_band_eV": 4.16, "below_conduction_band_eV": 0.01, "kind": "shallow donor"}], "formation_energy_with_fermi_level_at_valence_band_top_eV": {"+1": -3.82, "0": 0.34}, "formation_energy_with_fermi_level_in_mid_gap_eV": -1.73, "growth_for_these_energies": {"favours_the_defect": "most", "chemical_potentials_from_elements_at_0_K_eV": {"La": -1.06, "Sr": -0.49}, "in_equilibrium_with": ["the phases into which the crystal would decompose, in its place", "solid BaO from the Materials Project", "solid SrO from the Materials Project", "solid Ba₂O from our own calculations", "solid BaLa₂O₄ from the Materials Project"]}}, "ground_state": {"method": "r²SCAN", "program": "our DFT code", "energy_above_hull_meV_per_atom": 26, "magnetic_order": "none"}, "notes_on_the_results": {"notes": ["Charges from +1 to −1 were calculated, in a supercell of 48 atoms whose images lie 9.8 Å apart. There, at one mean-value k-point, away from Γ, VASP relaxed ten defect structures with PBEsol, and then, with r²SCAN, the best at each charge that the defect held. A relaxation stops, often at its first step in the second functional, once it is predicted to gain under 4 meV more in the first or 8 meV in the second, and that gain is counted. One that runs out of steps may have up to 50 meV left. The size correction (after Kumagai and Oba) uses a static permittivity of 23 to 25 by axis. Of two sites it is on the one that is lowest at a charge of +1, by 0.31 eV in PBEsol. Its other charges were started only there, and on another site its levels may differ.", "Aligned by the mean electrostatic potential, HSE06's valence-band top lies 0.75 eV below r²SCAN's, and its conduction-band bottom 0.30 eV above r²SCAN's, whose gap is 3.12 eV with the supercell's settings. Unless it is said below, a deep level stays put while those edges move, so its depth changes by that edge's shift.", "The level (+1/0) is shallow: no deeper state of its electron was found by a search that began in PBEsol, and a hydrogen-like model with a calculated band mass of 0.52 free-electron masses binds it by roughly 0.012 eV.", "At a charge of +1, it has 6 O at 2.46 to 2.50 Å, where Sr had 6 O at 2.57 Å.", "These energies put the crystal 26 meV per atom above its competing phases of other formulas, which is within the functional's error, so it is taken as level with them, which narrows the chemical potentials' range or fixes them.", "Where La has a partly filled d or f shell, its levels are less sure, since r²SCAN misplaces such a shell. At a charge of −1 the extra electrons spread widely from each of the search's usual starting structures that settled in PBEsol, whose conduction band lies too low. So three distorted starting structures were relaxed again at a k-point where that band lies 0.64 eV higher. None gave a settled structure with those electrons localised in the gap. A DX centre isn't ruled out.", "O₂ is taken as no richer than at 1000 K and 1 bar, and all else is at 0 K. With the Fermi level less than 3.82 eV above the valence-band top its energy is below zero, so it would form until it had pushed the Fermi level back.", "Only the nearest neighbours are listed, so longer bonds may be left out. HSE06 often makes so wide a gap too narrow, by a few tenths of an eV or, in the widest, by over 2 eV, so levels may lie further from one edge or both than is given, and one just inside the true gap may be missed. The edges' error also passes into the formation energies of charged states, and of those with a shallow or localised carrier.", "The remaining notes are on the crystal's structure and ground state.", "Learned potentials relaxed some other structures of this formula and put them higher, and DFT didn't calculate them, so one may still be lower."], "on_the_method": {"known_error": "Twenty donors' levels were 0.15 eV from measured ones on average, but the seven deeper than 0.1 eV were 0.4 off and the worst 1.4; formation energies were 0.5 eV off for Schottky and Frenkel pairs, nearly all in halides, and a like calculation of neutral oxygen vacancies was 0.8 eV off."}}, "run_times": {"this_property": ["Our DFT code, r²SCAN single point (8 atoms, 54 k-points): 6 s on 4 vCPUs (AMD EPYC).", "Our DFT code, HSE06 single point with band energies (8 atoms, 45 k-points, bands at 3 k-points): 23 s on 16 vCPUs (AMD EPYC).", "Our DFT code, r²SCAN single point with band energies (8 atoms, 128 k-points, bands at 4 k-points): 5 s on 4 vCPUs (AMD EPYC).", "Our DFT code, r²SCAN DFPT Γ-point phonons, permittivity and Born charges with their ground state (8 atoms, 54 k-points, further k-points of its own for the field's response): 15 s on 16 vCPUs (AMD EPYC).", "pydefect, finite-size charge corrections, 9 runs: 2 to 3 s each on 4 vCPUs (AMD EPYC), summing to 22 s.", "Its runs, timed or not, include those on the perfect crystal, and any on an element, but not those behind its hull of competing phases."]}}